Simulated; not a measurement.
{"property": "XPS core-level shifts at a defect", "host": "crystalline InGaZnO₄, with Ga and Zn ordered in rows", "formula": "InGaZnO4", "space_group": "P2/m", "defect": "Se on a site of O", "symbol": "Se_O(+4)", "charge": 4, "series": ["Core-level shifts of Se in crystalline InGaZnO₄, with Ga and Zn ordered in rows", "Core-level shifts of the host's atoms around a guest on a site of O in crystalline InGaZnO₄, with Ga and Zn ordered in rows"], "method": "Every value is calculated by DFT, and not measured, in the plane-wave PAW program VASP 6.6.1. The cell has 168 sites, on a lattice from r²SCAN in our DFT code, with one mean-value k-point, a cutoff of 410 eV, a finer grid for the density than usual and the PAW files Ga_d_GW, In_d, O, Se_GW and Zn. The start is the lowest state of this charge in an earlier search of many sites, shapes and spins, in r²SCAN and HSE06. Its relaxation is in the meta-GGA r²SCAN, as a closed shell. That state's bonds, charges and core levels are used to choose at most three atoms, within 5.5 Å of the defect. On that structure, r²SCAN, the screened hybrid HSE06 and the GGA PBEsol give each one's binding energy as the difference of two total energies (ΔSCF), without and with a whole core hole. Its electron leaves the cell, the valence electrons relax, and the atoms and the other core electrons are held. The hole has no spin, and there is no spin–orbit coupling. Such an energy holds a constant of the PAW file, so only its shift is given, from a reference in the same supercell. Our own code aligns each cell with the perfect one by its far atoms' core levels, and takes out the potential of a charged defect's images, as Kumagai and Oba's point charges (Phys. Rev. B 89, 195205) in the crystal's calculated static permittivity. Bader charges are from critic2, with the smooth valence density summed in the whole density's basins, so they can differ from all-electron ones. The warm-ups start from neutral atoms' density, which in a charged cell draws a harmless warning from VASP's mixer (BRMIX).", "definitions": "A positive shift is to a higher binding energy. It's that between two peaks of one sample, with one Fermi level, in the limit of few defects. A defect that moves the Fermi level also moves all the peaks together, which isn't counted. A charged defect's own potential is counted, with no screening by free carriers or by a nearby defect of the other sign. The initial-state part is from the Kohn–Sham core level in the ground state, and the screening part is the rest, which is negative where the electrons screen the hole better than at the reference. The final state is the one that an SCF with a closed shell reached, and there are no satellites, widths or intensities. Few atoms lie beside a dilute defect, so a shift doesn't show that its peak could be seen. A small v is a vacancy.", "lab_check": "This method missed its lab check, whose mark was a mean miss of 25%. On 36 shifts of a host's atom with one or two known bonds changed, r²SCAN's mean miss was 0.63 eV, or 56% of the measured shifts' mean size (59% in HSE06 and 52% in PBEsol). Of the 34 that were measured at 0.3 eV or more, it gave 33 the right sign and 1 almost no shift, but it gave the smaller shift of Si–H in silicon the wrong sign. All are lines of O, C, Si, Ge or As, so no metal's line was checked, and none was measured at a lone defect in a bulk crystal. They are of the same bond at a surface, at an interface or in a film, where its strain, screening and charge differ. Our shift was too large in 13 of the 14 where our defect was charged (mostly O–H), and too small in 15 of the 22 where it was neutral. On 6 shifts between two forms of a guest, mostly in heavily doped or implanted samples, r²SCAN's mean miss was 2.55 eV (89%), with every sign right. Most of that miss is from two shifts in SiO₂ between forms of opposite charge, which it made about 2.5 times too large.", "known_error": "In our tests in r²SCAN, a cell about twice as large moved 35 shifts at 16 charged defects by a mean 0.02 eV (1.5% of their mean size) and at most 0.08, and 12 shifts at 6 neutral ones by a mean 0.04 eV (6%) and at most 0.15, at a deep defect in silicon. A cutoff of 600 eV with harder PAW files for the light elements moved 20 shifts by a mean 0.01 eV (0.7%). Like atoms' core levels in the perfect cells differ by up to 0.04 eV, and mostly by under 0.01, so a shift of under 0.1 eV means little. Searching 47 defects again, with three times the random moves, found a state that was over 0.1 eV lower at 5 of their 154 stable charges (3%), all in oxides.", "lines": [{"line": "Se 3d", "atom": "Se1", "which": "the defect's own Se", "neighbours_in_r²SCAN": "2 O at 1.78 to 1.85 Å, 3 In at 2.52 to 3.09 Å, 1 Ga at 2.77 Å and 1 Zn at 2.83 Å", "Bader_charge_in_r²SCAN_e": 0.89, "against": "the line of Se_O(0) in the same crystal", "shift_eV": {"r²SCAN": 4.64, "HSE06": 4.91, "PBEsol": 4.27}, "agreement_between_methods": "The three methods agree on the sign. They span 0.64 eV, or 14% of their mean size.", "parts_in_r²SCAN_eV": {"initial_state": 4.56, "screening": 0.08}, "alignment_and_images_included_in_r²SCAN_eV": 1.06, "reference_sites_in_r²SCAN": [{"neighbours": "1 Ga at 2.30 Å, 3 In at 2.52 to 2.53 Å and 2 O at 2.97 to 2.98 Å", "Bader_charge_e": -0.83}]}, {"line": "O 1s", "atom": "O2", "which": "the O whose bonds the defect changes most, or one of several such, which is on or near a site of its own, 1.8 Å from the nearest part of the defect", "neighbours_in_r²SCAN": "1 Se at 1.78 Å, 1 Zn at 2.11 Å and 2 In at 2.32 to 2.40 Å", "Bader_charge_in_r²SCAN_e": -1.12, "against": "the line of O on the same kind of site in the perfect crystal", "shift_eV": {"r²SCAN": 2.8, "HSE06": 2.93, "PBEsol": 2.58}, "shift_from_the_mean_line_of_all_its_sites_eV": {"r²SCAN": 2.57, "HSE06": 2.7, "PBEsol": 2.34}, "agreement_between_methods": "The three methods agree on the sign. They span 0.35 eV, or 13% of their mean size.", "parts_in_r²SCAN_eV": {"initial_state": 2.9, "screening": -0.1}, "alignment_and_images_included_in_r²SCAN_eV": 1.09, "reference_sites_in_r²SCAN": [{"share": 0.25, "neighbours": "2 Ga at 1.88 to 2.15 Å and 2 Zn at 1.97 to 1.98 Å", "Bader_charge_e": -1.3, "shift_from_the_mean_eV": 0.07}, {"share": 0.25, "neighbours": "2 Ga at 1.89 to 1.90 Å and 2 Zn at 1.99 to 2.34 Å", "Bader_charge_e": -1.3, "shift_from_the_mean_eV": 0.27}, {"is_this_atom's": true, "share": 0.25, "neighbours": "1 Zn at 1.98 Å and 3 In at 2.15 to 2.17 Å", "Bader_charge_e": -1.28, "shift_from_the_mean_eV": -0.24}, {"share": 0.25, "neighbours": "1 Ga at 1.94 Å and 3 In at 2.21 to 2.23 Å", "Bader_charge_e": -1.3, "shift_from_the_mean_eV": -0.1}]}, {"line": "In 3d", "atom": "In7", "which": "the In whose bonds the defect changes most, or one of several such, which is on or near a site of its own, 2.5 Å from the nearest part of the defect", "neighbours_in_r²SCAN": "5 O at 2.05 to 2.30 Å, 1 Se at 2.52 Å, 1 Zn at 2.97 Å and 1 Ga at 3.00 Å", "Bader_charge_in_r²SCAN_e": 1.82, "against": "the line of In on the same kind of site in the perfect crystal", "shift_eV": {"r²SCAN": 1.4, "HSE06": 1.47, "PBEsol": 1.35}, "shift_from_the_mean_line_of_all_its_sites_eV": {"r²SCAN": 1.38, "HSE06": 1.44, "PBEsol": 1.32}, "agreement_between_methods": "The three methods agree on the sign. They span 0.12 eV, or 9% of their mean size.", "parts_in_r²SCAN_eV": {"initial_state": 1.63, "screening": -0.23}, "alignment_and_images_included_in_r²SCAN_eV": 1.1, "reference_sites_in_r²SCAN": [{"is_this_atom's": true, "share": 0.5, "neighbours": "6 O at 2.17 to 2.23 Å", "Bader_charge_e": 1.94, "shift_from_the_mean_eV": -0.03}, {"share": 0.5, "neighbours": "6 O at 2.15 to 2.21 Å", "Bader_charge_e": 1.94, "shift_from_the_mean_eV": 0.03}]}], "structure_in_r²SCAN": {"shape": "One Se lies between the sites, with 2 O at 1.78 to 1.85 Å, 3 In at 2.52 to 3.09 Å, 1 Ga at 2.77 Å and 1 Zn at 2.83 Å. A 4-fold site of O is empty, 1.50 Å from the Se. Of the host's other atoms, these have drawn together: In–Ga from 3.63 to 3.00 Å, In–O from 3.38 to 2.17 Å and In–Zn from 3.54 to 2.97 Å. Of the host's other atoms, these have drawn apart: In–O from 2.17 to 2.97 Å. The empty site of O is of kind 4 of 4, which has 1 Ga at 1.94 Å and 3 In at 2.21 to 2.23 Å in the perfect crystal.", "largest_force_eV_per_Å": 0.04, "triplet_above_the_closed_shell_at_this_structure_and_k_point_eV": 2.11, "nearest_and_most_shifted_atoms": {"columns": "atom, x, y and z (Å from the defect's middle), Bader charge (e), and initial-state shift (eV; Ga 2p, In 3d, O 1s, Se 3d and Zn 2p) from its own site in the perfect crystal, or for one of the defect's own atoms from its reference", "rows": ["Se1 -0.744 0.007 0.072 +0.89 +4.56", "O2 -2.522 0.113 -0.031 -1.12 +2.90", "O3 -0.769 -0.842 1.720 -1.16 +3.11", "O4 -0.904 0.906 -2.104 -1.23 +1.81", "Ga5 0.834 0.056 2.348 +1.87 +1.85", "In6 2.563 -1.062 -1.347 +1.89 +1.41", "In7 -0.911 -1.372 -2.032 +1.82 +1.63", "In8 0.753 2.121 -1.505 +1.89 +1.56", "O9 2.269 -0.924 1.847 -1.28 +1.42", "O10 0.723 1.849 2.016 -1.28 +1.36", "Zn11 -2.757 0.057 2.061 +1.34 +1.76", "O12 2.329 0.877 -2.267 -1.27 +1.43", "O13 -0.888 2.916 -0.167 -1.28 +1.07", "O14 -0.940 -2.949 -0.358 -1.28 +0.92", "O15 0.997 -2.057 -2.328 -1.25 +1.43", "In16 -2.612 2.028 -1.342 +1.94 +1.29", "O17 0.655 -0.064 4.177 -1.29 +2.09", "O18 -2.430 -0.010 4.075 -1.29 +1.67"]}, "references": {"Se_O(0)": "One Se lies on a 4-fold site of O, with 1 Ga at 2.30 Å, 3 In at 2.52 to 2.53 Å and 2 O at 2.97 to 2.98 Å. The site of O that holds Se is of kind 4 of 4, which has 1 Ga at 1.94 Å and 3 In at 2.21 to 2.23 Å in the perfect crystal."}, "primitive_cell_Å": ["6.6346 0.0248 0.0275", "-1.6479 2.8543 0.0000", "1.6985 0.9806 8.6074"], "supercell_matrix": [[-2, -3, 1], [0, 3, -1], [-1, -3, -1]], "nearest_image_Å": 13.2}, "run_times": ["r²SCAN relaxation in VASP, with core levels and a triplet's single point, 2 runs (168 atoms): 2,866 to 3,029 s each on 16 vCPUs (AMD EPYC).", "r²SCAN relaxation of the perfect cell in VASP, with core levels (168 atoms): 1,183 s on 16 vCPUs (AMD EPYC).", "r²SCAN single point in VASP, and its Bader charges in critic2, 3 runs (168 atoms): 760 to 2,367 s each on 16 vCPUs (AMD EPYC, Intel Xeon).", "r²SCAN single points without a core hole and with each, in VASP, from a semilocal warm-up, 4 runs (168 atoms): 1,442 to 4,280 s each on 16 vCPUs (AMD EPYC).", "HSE06 single point without a core hole, in VASP, from a semilocal warm-up, 3 runs (168 atoms): 2,629 to 3,777 s each on 16 vCPUs (AMD EPYC, Intel Xeon).", "HSE06 single point with a core hole, in VASP, from a semilocal warm-up, 10 runs (168 atoms): 2,747 to 5,938 s each on 16 vCPUs (AMD EPYC, Intel Xeon).", "PBEsol single points without a core hole and with each, in VASP, from a semilocal warm-up, 4 runs (168 atoms): 609 to 3,202 s each on 16 vCPUs (AMD EPYC).", "PBEsol single point without a core hole, in VASP, from a semilocal warm-up (168 atoms): 293 s on 16 vCPUs (AMD EPYC)."]}